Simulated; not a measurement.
{"formula": "C10H11BrO2", "space_group": "P2_1", "property": "spin–orbit splittings at the band edges", "method": {"name": "r²SCAN with spin–orbit coupling", "program": "dft", "known_error": "In our tests on 11 semiconductors with no atom heavier than tellurium, r²SCAN's split-off energies were typically 5% under the measured ones (in Carrier and Wei, arXiv:cond-mat/0403409), while its gaps are usually too narrow, and its spin splittings have had only one test against measurement (Sakano et al., arXiv:1205.3005)."}, "notes": ["The bands, and so the gap, were made self-consistent with spin–orbit coupling, with no atom moved.", "Coordinates of k are in the reciprocal axes of the conventional cell.", "The remaining notes are on the crystal's structure and ground state.", "In a crystal of molecules, the gap in r²SCAN+rVV10 was typically 35 to 45% narrower than by G₀W₀ in our tests."], "values": {"r²SCAN_gap_without_the_coupling_eV": 3.25, "r²SCAN_gap_with_the_coupling_eV": 3.25, "valence_top_at": "zone-boundary point k = (0.5, 0, 0)", "conduction_bottom_at": "Γ", "valence_spin_splitting_meV": 0, "valence_spin_splitting_coefficient_α_eV_Å": 0.07, "conduction_spin_splitting_meV": 0, "conduction_spin_splitting_coefficient_α_eV_Å": "under 0.05"}, "structure": {"cell": {"a": 6.251, "b": 8.828, "c": 8.195, "beta": 93.06}, "sites": [["C", "2a", -0.0014, 0, 0.2687], ["C", "2a", 0.0224, 0.7838, 0.8061], ["C", "2a", 0.0559, 0.1006, 0.5519], ["C", "2a", 0.0827, 0.6211, 0.8508], ["C", "2a", 0.2113, 0.3228, 0.2083], ["C", "2a", 0.2356, 0.9675, 0.2727], ["C", "2a", 0.2894, 0.1084, 0.5306], ["C", "2a", 0.3695, 0.0898, 0.3598], ["C", "2a", 0.3736, 0.2427, 0.2768], ["C", "2a", 0.4363, 0.1278, 0.6536], ["H", "2a", 0.0254, 0.5934, 0.9711], ["H", "2a", 0.0875, 0.3948, 0.7588], ["H", "2a", 0.0931, 0.8133, 0.6902], ["H", "2a", 0.1021, 0.8589, 0.8964], ["H", "2a", 0.2574, 0.6135, 0.8625], ["H", "2a", 0.2508, 0.4342, 0.1623], ["H", "2a", 0.2646, 0.8602, 0.3365], ["H", "2a", 0.2839, 0.9521, 0.1476], ["H", "2a", 0.3936, 0.6229, 0.3669], ["H", "2a", 0.4653, 0.5495, 0.6263], ["H", "2a", 0.4698, 0.7968, 0.7174], ["O", "2a", 0.0289, 0.6402, 0.3248], ["O", "2a", 0.0713, 0.5405, 0.5687], ["Br", "2a", 0.3915, 0.166, 0.8751]], "relaxed_in": "r²SCAN+rVV10", "starting_structure": "a measured one from the Crystallography Open Database"}, "ground_state": {"method": "r²SCAN+rVV10", "program": "dft", "energy_above_hull_meV_per_atom": 231, "magnetic_order": "none"}, "notes_on_the_results": {"notes": ["Without the coupling, neither edge is a threefold level that lies clear of the other bands, so no split-off energy is given.", "Spins at the valence edge: the band's two branches lie within 1 meV of each other. Near the zone-boundary point k = (0.5, 0, 0) they part by 2αk, with a linear coefficient α of 0.07 eV Å roughly along [1 0 3] and next to nothing across it. The spins keep mostly to one axis, along [1 0 3]. Their component along it makes up 100% of their squared length, with each direction of k weighted by its splitting squared. Rashba's pattern makes up 0% of the spins' squared length, with the same weights.", "Spins at the conduction edge: the band's two branches lie within 1 meV of each other. Near Γ they have no splitting that is linear in k, or one with a coefficient under 0.05 eV Å. The fit gives about 0.006, which is too small to be resolved here."]}, "run_times": {"this_property": ["r²SCAN single point, 2 runs (48 atoms): 9 s (24 k-points) and 20 s (90 k-points) on 16 vCPUs (AMD EPYC).", "r²SCAN single point with band energies, 3 runs (48 atoms, 24 k-points): from 11 s (bands at 10 k-points) to 28 s (bands at 75 k-points) on 16 vCPUs (AMD EPYC), summing to 51 s.", "r²SCAN+SOC single point with band energies (48 atoms, 24 k-points, with a search for the band edges over many further k-points): 98 s on 16 vCPUs (AMD EPYC).", "Together these used 47 vCPU-minutes."]}}